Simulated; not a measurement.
{"formula": "Cs3La2BiTe6", "space_group": "C2/m", "property": "relaxed structure and formation energy", "method": {"name": "r²SCAN+rVV10", "program": "dft"}, "notes": ["A learned potential took the relaxation's first steps, and DFT finished it. No distortion of lower symmetry was looked for, except any that an order of spins or orbitals brings, so the crystal may be unstable against one.", "The values with spin–orbit coupling rest on a further run, with no atom moved. All the others leave it out. In our tests on four compounds of Pb, formation energies lay 0.12 eV per atom below measured enthalpies on average without the coupling, and 0.03 below with it.", "The hull is built from a list of measured and predicted phases of these elements, in the same method. Most of those were relaxed by a learned potential and then loosely by DFT, which in a few left the potential's cell as it was.", "Without spin–orbit coupling, which lowers free atoms of Tl, Pb, Bi and Po, the cohesive energy is too high.", "A label such as Cs1 counts that element's sites, in the structure's order.", "The formation energy is relative to bcc Cs, double hcp La, rhombohedral Bi and trigonal Te.", "Our list of phases has no other structure of this formula, so none was compared.", "Without spin–orbit coupling, the gap in r²SCAN+rVV10 of a compound of Pb, Bi or Po can be far wider than the real one, as it is in PbTe and Bi₂Te₃.", "With spin–orbit coupling a gap in r²SCAN+rVV10 is usually too narrow, so it needn't be nearer the real one than the gap without."], "values": {"formation_energy_eV_per_atom": -1.412, "energy_above_hull_meV_per_atom": 8, "cohesive_energy_eV_per_atom": 3.78, "band_gap_eV": 2.29, "gap_is_direct": false, "least_direct_gap_eV": 2.46, "density_g_per_cm3": 5.42, "volume_Å3_per_atom": 42.12, "magnetic_order": "none", "formation_energy_with_spin_orbit_eV_per_atom": -1.386, "band_gap_with_spin_orbit_eV": 1.66, "least_direct_gap_with_spin_orbit_eV": 1.74, "dimensions_of_bonding": 3, "is_polar": false, "nearest_neighbours_Å": {"Bi–Te": 3.18, "La–Te": 3.24, "Cs–Te": 3.79}, "neighbours": {"Cs1": "6 Te (4 at 3.79 and 2 at 3.84 Å) [CsTe₆ octahedron, angles 75 to 105°]", "Cs2": "6 Te (2 at 3.79, 2 at 3.80 and 2 at 3.83 Å) [CsTe₆ octahedron, angles 74 to 105°]", "La": "6 Te (4 at 3.24 and 2 at 3.25 Å) [LaTe₆ octahedron, angles 85 to 94°]", "Bi": "6 Te at 3.18 Å [BiTe₆ octahedron]", "Te1": "1 Bi at 3.18 Å, 2 La at 3.25 Å and 3 Cs (2 at 3.80 and 1 at 3.84 Å)", "Te2": "1 Bi at 3.18 Å, 2 La at 3.24 Å and 3 Cs (2 at 3.79 and 1 at 3.83 Å)"}, "lowest_mixture_of_other_formulas": [{"formula": "CsLaTe2", "space_group": "R-3m", "share_of_atoms": 0.667, "formation_energy_eV_per_atom": -1.759, "structure_is_by_analogy": true}, {"formula": "CsBiTe2", "space_group": "R-3m", "share_of_atoms": 0.333, "formation_energy_eV_per_atom": -0.742, "structure_is_by_analogy": true}], "energy_above_that_mixture_meV_per_atom": 8}, "structure": {"cell": {"a": 8.117, "b": 14.063, "c": 9.261, "beta": 107.01}, "sites": [["Cs", "2a", 0, 0, 0], ["Cs", "4g", 0, 0.3311, 0], ["La", "4h", 0, 0.1664, 0.5], ["Bi", "2d", 0, 0.5, 0.5], ["Te", "4i", 0.2392, 0, 0.6982], ["Te", "8j", 0.2292, 0.3364, 0.697]], "relaxed_in": "r²SCAN+rVV10", "before_relaxation": {"source": "a calculated one from the Alexandria database", "space_group": "C2/m", "cell": {"a": 8.209, "b": 14.221, "c": 9.335, "beta": 107.07}, "sites": [["Cs", "2a", 0, 0, 0], ["Cs", "4g", 0, 0.3321, 0], ["La", "4h", 0, 0.1665, 0.5], ["Bi", "2d", 0, 0.5, 0.5], ["Te", "4i", 0.2368, 0, 0.6954], ["Te", "8j", 0.2291, 0.3357, 0.6946]]}}, "notes_on_the_results": {"notes": ["Through its 6 Te, La shares edges with 3 La and 3 Bi. Through its 6 Te, Bi shares edges with 6 La. That count leaves out Cs.", "No moments survive from a start with parallel spins.", "The band gap is indirect, from Γ to the zone-boundary point k = (0, 1, 0). The least direct gap lies at the zone-boundary point k = (0, 1, 0). Here k is in the reciprocal axes of the conventional cell."], "on_the_method": {"known_error": "On compounds with a large volume per atom in our tests, it missed measured formation enthalpies by 0.06 eV per atom and volumes by 1.7% on average. Its competing phases and elements may have used any of our builds. Put on one zero, their energies agreed within 0.13 meV per atom in nine of ten, but about one magnetic run in fifty ended in another state."}}, "run_times": {"relaxation_and_ground_state": ["The learned potential PET-MAD, first guess at the structure, which DFT may not use (12 atoms): 10 s on 4 vCPUs (Intel Xeon).", "r²SCAN+rVV10 single point, 2 runs (12 atoms): 12 s (18 k-points) and 30 s (3×3×3 k-mesh, spin-polarised) on 4 vCPUs.", "r²SCAN+rVV10 relaxation, 2 runs (12 atoms): 14 s (90 k-points, 2 steps) and 17 s (3×3×3 k-mesh, 6 steps) on 16 vCPUs.", "r²SCAN+rVV10 single point with band energies, 2 runs (12 atoms, 3×3×3 k-mesh): 14 s (bands at 59 k-points) and 20 s (bands at 57 k-points) on 16 vCPUs.", "r²SCAN+rVV10+SOC single point with band energies, 2 runs (12 atoms, 18 k-points): 13 s (with a search for the band edges over many further k-points) and 23 s (bands at 12 k-points) on 16 vCPUs.", "Together these used 30 vCPU-minutes."]}}